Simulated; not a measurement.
{"film": "amorphous Ga–Zn oxide (Ga:Zn = 2:1)", "defect": "one H in an oxygen vacancy", "method": "Plane-wave PAW DFT in VASP 6.6.1, with the potentials In_d, Ga_d_GW, Zn, O and H, at 450 eV, in a periodic amorphous cell of about 72 metal atoms, made self-consistent at the one k-point (¼, ¼, ¼). Each run begins with a rough one in PBEsol, which in a charged cell gives a BRMIX warning, as it starts from neutral atoms. Every run is a single point at a structure that r²SCAN relaxed in our DFT code, in a cell that a learned potential had quenched. A defect's structure is a minimum from a search about one site. It needn't be the lowest there, nor its charge the stable one. The cell has one defect for about 100 O, and a uniform background cancels any charge. Its O are matched to the perfect film's by the least movement, which also names any vacant site, and a distance from the defect is from the nearest of that site and its H. r²SCAN and LAK are meta-GGAs, and HSE06 is a screened hybrid. A hyperfine coupling, as ESR or ENDOR sees it, is between the cell's one unpaired electron and a nucleus, with the atoms at rest, scalar relativity and no spin–orbit coupling. It has an isotropic (Fermi contact) part and a dipolar one, and its principal values include both. The core's polarisation is included for O, and left out for the metals. The nuclear g-factors are 5.586 for ¹H, −0.758 for ¹⁷O, 1.231 for ¹¹⁵In, 1.344 for ⁶⁹Ga and 0.350 for ⁶⁷Zn, from PySCF's table. An atom's spin is that within its own sphere, so the atoms' spins add up to less than one, and H's small sphere holds only about 37% of a neutral H atom's. The spread is the share of the atoms over which the spin lies, by the participation ratio of their spins' sizes. The pattern's standard deviation is that in field of all the ESR lines together, resolved splittings included, from the couplings of all the cell's In, Ga and H, taken as those isotopes, over all directions, at a g of 2 and in a much greater field. It isn't one line's width, and where one nucleus gives most of it, ESR may see separate lines. In, Ga and Zn count as bonded to O within 2.65, 2.35 and 2.5 Å, and to H within 2.45, 2.2 and 2.25, and H to O within 1.3.", "film's_making": "The film is modelled by 8 cubic, periodic and stoichiometric cells of 168 atoms, with no surface and no hydrogen of their own. A learned potential cooled each from a melt, at 10 K/ps from 1,900 to 700 K, at no pressure. r²SCAN relaxed the cells to zero pressure, though a cube keeps a shear stress of about 1 GPa, and aged them: it put a vacancy (neutral, and +2) or a proton at each O, or a hydride beside each metal atom, relaxed, undid that and relaxed again, and kept any form that was over 0.04 eV lower with no O–O or metal–metal bond. A wider search can still find lower ones. A sputtered or ALD film isn't made so, and its structure may differ.", "known_errors": "Such a form is almost never the stable one, and many sites have none. Of about 2,100, 99% lay over the mean of the two neighbouring charges in HSE06, and a neutral H atom by 1.7 to 3.2 eV. In eight small radicals in r²SCAN, each element's largest principal values were on average within 3% of those of PySCF with all electrons. In another, whose spin lies in a p orbital of O, r²SCAN's isotropic part there was 50% too large, and HSE06's 4%. At a Zn with spin in its d shell, the core's term that is left out can exceed the isotropic coupling. In six defects' cells in r²SCAN, four k-points moved the largest isotropic coupling by at most 3%, though in three the gap closed, so a larger cell, which wasn't tried, might not hold the electron so. LAK's and HSE06's values are at r²SCAN's structure, and would differ at their own. No second code has repeated a film.", "lab_check": "Against the largest principal values at ten nuclei, of interstitial Zn in ZnSe, H in CaF₂, muonium in MgO and the radicals ZnH, GaO and InO, HSE06's median miss was 5%, with eight within 30%, which passes our bars of 15% and three quarters. r²SCAN's was 5%, and LAK's 6%. But the only Ga and In among them, in GaO and InO, were 46 and 68% too small in HSE06, 30 and 44% in r²SCAN, and 10 and 12% in LAK. We found no measured coupling of a vacancy, or in a film.", "series": "Hyperfine couplings: single H atoms in oxygen vacancies in amorphous Ga–Zn oxide (Ga:Zn = 2:1)", "cell": {"name": "cell 4, site 104", "atoms_with_no_defect": "Ga48 Zn24 O96", "side_Å": 12.8, "film's_density_g/cm³": 5.08}, "charge": "0", "hydrogen_is": "H on metal", "metals_about_the_vacant_site_in_the_perfect_film": "Ga2Zn", "atoms_within_4_Å_of_the_defect_or_described_below,_by_their_numbers_in_this_cell,_xyz_in_Å": "the vacant site: -0.12 -0.25 0.15; H 167: 0.00 0.00 0.00; Ga 47: 1.24 -0.80 -0.87; Ga 34: -1.31 1.05 -0.44; O 102: -1.75 0.18 -2.03; O 116: 1.14 -0.11 -2.58; O 117: -0.34 0.42 2.88; O 81: 2.82 0.12 -0.64; O 99: -0.98 2.43 1.23; O 87: 2.21 -0.77 1.80; O 106: 1.44 -2.59 -0.68; O 153: -2.90 0.72 0.51; O 84: -0.82 2.65 -1.22; Ga 32: 2.92 0.75 1.08; Zn 61: 0.89 -0.99 3.16; Ga 10: -1.48 -2.76 1.82; Ga 43: -0.43 0.41 -3.27; O 158: 1.91 2.12 1.74; Ga 13: 0.33 2.09 2.67; O 139: -2.65 -1.44 2.43; Ga 17: -3.66 -0.93 0.97; O 136: 0.01 -2.76 2.99; Ga 16: -2.70 2.01 1.85; Zn 68: 2.88 1.01 -2.34; Zn 70: -2.95 -1.31 -2.26; O 163: -3.56 -1.91 -0.56; Zn 58: -4.26 -4.96 1.37; Zn 54: -2.72 -5.09 3.61; Zn 65: -1.92 -0.09 3.94", "about_this_form": ["This form is a minimum in r²SCAN, but not in HSE06. Relaxing it in HSE06 in our DFT code led to another structure, with a move of 0.6 Å and a formation energy about 0.1 eV lower. All values here, HSE06's included, are at r²SCAN's structure.", "In r²SCAN this form's highest filled level lies over the conduction edge or within 0.3 eV of it, so in a larger cell the band may take its electrons."], "electrons": "one more than O²⁻, OH⁻, H⁻ and H₂ need", "energy_over_the_mean_of_the_two_neighbouring_charges'_forms_in_HSE06_in_dft,_which_is_positive_if_this_form_is_never_the_stable_one_eV": 1.17, "spin's_spread": {"r²SCAN": 0.026, "LAK": 0.026, "HSE06": 0.022}, "atom_with_the_most_spin_in_its_sphere": {"r²SCAN": "Ga 10", "LAK": "Ga 10", "HSE06": "Ga 10"}, "nuclei,_which_are_any_H_and_the_atoms_with_the_most_spin_or_contact_density": [{"nucleus": "¹H of atom 167", "neighbours_(and_how_many_O_each_metal_has)": "Ga at 1.72 Å (3 O), Ga at 1.74 Å (4 O); nearest O at 2.69 and 2.82 Å", "spin_in_s,_p_and_d": {"r²SCAN": "0.002 0.000 0.000", "LAK": "0.003 0.000 0.000", "HSE06": "0.002 0.000 0.000"}, "isotropic_coupling_MHz": {"r²SCAN": 9.9, "LAK": 11.6, "HSE06": 7.3}, "principal_values_MHz": {"r²SCAN": [8.0, 8.2, 13.6], "LAK": [9.6, 9.9, 15.2], "HSE06": [5.1, 5.3, 11.3]}}, {"nucleus": "⁶⁹Ga of atom 10", "neighbours": "O at 1.87, 1.89 and 1.93 Å; nearest metal Ga at 2.98 Å", "from_the_defect_Å": 3.31, "in_the_perfect_film": "O at 1.79, 1.85, 1.86 and 1.89 Å; nearest metal Zn at 2.76 Å", "moved_from_there_Å": 0.93, "spin_in_s,_p_and_d": {"r²SCAN": "0.159 0.096 0.004", "LAK": "0.164 0.094 0.002", "HSE06": "0.170 0.099 0.007"}, "isotropic_coupling_MHz": {"r²SCAN": 3154, "LAK": 3301, "HSE06": 3348}, "principal_values_MHz": {"r²SCAN": [3091, 3091, 3280], "LAK": [3234, 3234, 3437], "HSE06": [3280, 3282, 3482]}}, {"nucleus": "¹⁷O of atom 139", "neighbours_(and_how_many_O_each_metal_has)": "Ga at 1.85 Å (4 O), Ga at 1.87 Å (3 O), Zn at 2.15 Å (5 O)", "from_the_defect_Å": 3.6, "in_the_perfect_film": "Ga at 1.79 Å (4 O), Ga at 1.82 Å (4 O)", "moved_from_there_Å": 0.15, "spin_in_s,_p_and_d": {"r²SCAN": "0.007 0.062 0.000", "LAK": "0.007 0.065 0.000", "HSE06": "0.008 0.063 0.000"}, "isotropic_coupling_MHz": {"r²SCAN": -67.0, "LAK": -67.2, "HSE06": -68.5}, "principal_values_MHz": {"r²SCAN": [-53.7, -54.4, -93.0], "LAK": [-54.5, -55.0, -92.1], "HSE06": [-54.5, -55.5, -95.6]}}, {"nucleus": "¹⁷O of atom 136", "neighbours_(and_how_many_O_each_metal_has)": "Ga at 1.86 Å (4 O), Ga at 1.89 Å (3 O), Zn at 1.98 Å (4 O)", "from_the_defect_Å": 3.79, "in_the_perfect_film": "Ga at 1.85 Å (4 O), Ga at 1.86 Å (4 O), Zn at 1.96 Å (4 O)", "moved_from_there_Å": 0.44, "spin_in_s,_p_and_d": {"r²SCAN": "0.010 0.053 0.000", "LAK": "0.010 0.058 0.000", "HSE06": "0.011 0.052 0.000"}, "isotropic_coupling_MHz": {"r²SCAN": -96, "LAK": -95, "HSE06": -99}, "principal_values_MHz": {"r²SCAN": [-85, -85, -118], "LAK": [-84, -84, -116], "HSE06": [-88, -88, -122]}}, {"nucleus": "⁶⁷Zn of atom 58", "neighbours": "O at 2.01, 2.01, 2.01 and 2.01 Å; nearest metal Zn at 2.72 Å", "from_the_defect_Å": 6.38, "in_the_perfect_film": "O at 1.96, 1.99, 2.00 and 2.16 Å; nearest metal Zn at 2.77 Å", "moved_from_there_Å": 0.1, "spin_in_s,_p_and_d": {"r²SCAN": "0.006 0.002 0.000", "LAK": "0.005 0.002 0.000", "HSE06": "0.005 0.002 0.000"}, "isotropic_coupling_MHz": {"r²SCAN": 26.8, "LAK": 22.5, "HSE06": 23.3}, "principal_values_MHz": {"r²SCAN": [26.3, 26.5, 27.7], "LAK": [22.0, 22.1, 23.3], "HSE06": [22.8, 22.9, 24.2]}}, {"nucleus": "⁶⁷Zn of atom 54", "neighbours": "O at 1.87, 1.91, 2.03 and 2.05 Å; nearest metal Zn at 2.72 Å", "from_the_defect_Å": 6.49, "in_the_perfect_film": "O at 1.87, 1.91, 1.94 and 2.14 Å; nearest metal Ga at 2.76 Å", "moved_from_there_Å": 0.26, "spin_in_s,_p_and_d": {"r²SCAN": "0.003 0.002 0.001", "LAK": "0.003 0.002 0.001", "HSE06": "0.003 0.002 0.001"}, "isotropic_coupling_MHz": {"r²SCAN": 16.2, "LAK": 14.4, "HSE06": 13.7}, "principal_values_MHz": {"r²SCAN": [15.3, 15.8, 17.3], "LAK": [13.5, 14.0, 15.6], "HSE06": [13.0, 13.3, 14.8]}}, {"nucleus": "⁶⁷Zn of atom 65", "neighbours": "O at 1.96, 2.01, 2.11, 2.15 and 2.30 Å; nearest metal Ga at 2.86 Å", "from_the_defect_Å": 4.2, "in_the_perfect_film": "O at 1.90, 1.97, 2.02 and 2.26 Å; nearest metal Ga at 2.74 Å", "moved_from_there_Å": 0.43, "spin_in_s,_p_and_d": {"r²SCAN": "0.003 0.001 0.000", "LAK": "0.003 0.001 0.000", "HSE06": "0.003 0.001 0.000"}, "isotropic_coupling_MHz": {"r²SCAN": 13.5, "LAK": 11.6, "HSE06": 11.6}, "principal_values_MHz": {"r²SCAN": [13.0, 13.3, 14.2], "LAK": [11.1, 11.4, 12.3], "HSE06": [11.2, 11.4, 12.2]}}], "ESR_pattern's_standard_deviation_mT": {"whole": {"r²SCAN": 126.1, "LAK": 131.9, "HSE06": 133.8}, "without_the_nucleus_that_adds_most": {"r²SCAN": 3.0, "LAK": 2.4, "HSE06": 2.1}}, "run_times": ["r²SCAN single point with spin, and hyperfine couplings, in VASP (168 atoms): 1,355 s on 16 vCPUs (Intel Xeon).", "LAK single point with spin, and hyperfine couplings, in VASP (168 atoms): 1,418 s on 16 vCPUs (Intel Xeon).", "HSE06 single point with spin, and hyperfine couplings, in VASP (168 atoms): 3,507 s on 32 vCPUs (AMD EPYC)."]}